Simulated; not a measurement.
{"formula": "C28H12F4I2N2", "space_group": "P-1", "property": "band gap", "method": {"name": "HSE06, without phonons or spin–orbit coupling, but for the values that name the coupling", "program": "dft", "known_error": ""}, "notes": ["The change that spin–orbit coupling makes to the gap is from HSE06 made self-consistent with it."], "values": {"band_gap_eV": 2.53, "gap_type": "direct", "valence_top_at": "Γ", "conduction_bottom_at": "Γ", "least_direct_gap_eV": 2.53, "band_gap_with_spin_orbit_eV": 2.47, "gap_type_with_spin_orbit": "indirect, but nearly direct", "least_direct_gap_with_spin_orbit_eV": 2.48}, "structure": {"cell": {"a": 3.951, "b": 7.274, "c": 19.932, "alpha": 80.95, "beta": 84.55, "gamma": 82.56}, "sites": [["C", "2i", 0.0154, 0.0348, 0.0287], ["C", "2i", 0.0233, 0.0467, 0.2045], ["C", "2i", 0.0473, 0.0961, 0.0812], ["C", "2i", 0.0949, 0.1579, 0.1426], ["C", "2i", 0.199, 0.2497, 0.2676], ["C", "2i", 0.2249, 0.3319, 0.144], ["C", "2i", 0.2793, 0.377, 0.2088], ["C", "2i", 0.3008, 0.4578, 0.085], ["C", "2i", 0.3451, 0.3698, 0.5502], ["C", "2i", 0.4107, 0.5464, 0.2128], ["C", "2i", 0.4298, 0.6211, 0.0902], ["C", "2i", 0.4147, 0.3358, 0.4834], ["C", "2i", 0.4316, 0.5368, 0.5653], ["C", "2i", 0.4854, 0.6654, 0.1542], ["H", "2i", 0.0754, 0.0862, 0.7943], ["H", "2i", 0.2404, 0.28, 0.3176], ["H", "2i", 0.2528, 0.4251, 0.0358], ["H", "2i", 0.4502, 0.5801, 0.2624], ["H", "2i", 0.4874, 0.7188, 0.045], ["H", "2i", 0.4137, 0.2044, 0.8437], ["N", "2i", 0.074, 0.0916, 0.2653], ["I", "2i", 0.1458, 0.1705, 0.6262], ["F", "2i", 0.3314, 0.1805, 0.4643], ["F", "2i", 0.3699, 0.5785, 0.629]], "relaxed_in": "r²SCAN+rVV10", "starting_structure": "a measured one from the Crystallography Open Database"}, "ground_state": {"method": "r²SCAN+rVV10", "program": "dft", "energy_above_hull_meV_per_atom": 401, "band_gap_eV": 1.79, "band_gap_with_spin_orbit_eV": 1.74, "magnetic_order": "none"}, "notes_on_the_results": {"notes": ["The remaining notes are on the crystal's structure and ground state.", "Its volume ends 7% smaller than in the measured structure from which it began. The calculation leaves out thermal and zero-point expansion."]}, "run_times": {"this_property": ["HSE06 single point with band energies, 2 runs (48 atoms): 18 s (18 k-points, bands at 6 k-points) and 34 s (15 k-points, bands at 1 k-point) on 32 vCPUs.", "HSE06+SOC single point with band energies (48 atoms, 15 k-points, bands at 1 k-point): 3.8 min on 32 vCPUs (Intel Xeon).", "Together these used 2.5 vCPU-hours."]}}